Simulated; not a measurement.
{"formula": "Mo2CuGa5", "space_group": "Cmmm", "property": "orbital make-up of the electronic states", "method": {"name": "r²SCAN, with Löwdin's projections of the states", "program": "our DFT code", "known_error": "In our tests on 61 crystals, our DFT code and VASP agreed within 0.05 eV on a centre and 1 point on a share nine times in ten, but another choice of orbitals often changes a share by 10 to 60% of itself, and typically moves a centre by 0.1 eV, or by 0.3 for an early metal's d and 0.7 for a metal's p."}, "notes": ["Our DFT code projects the states on free atoms' orbitals, made orthogonal by Löwdin's method, and our own script averages over energy, so counts and shares are approximate.", "A shell's centre is the mean energy of the middle 80% of its filled states, over all its element's atoms, and its marks are the means around their 10% and 90% points. Its count includes its share of the bonds, so a formally empty shell has one too.", "Energies are from the Fermi level, and states are counted down to −12 eV, or −17 for Mo 4d, Ga 4s and Ga 4p. A shell may have gaps between its marks, so its centre is a mean and needn't be a level. Weight in a distant band can pull a mark far out, and the centre too.", "Densities of states are of both spins, and are converged to about 5%, except beside narrow peaks and in dips. Those at the Fermi level are averaged over about 0.1 eV, so beside a steep edge they take in its tail.", "The rest of the states lies in shells that aren't named, such as most elements' outer s, or in no orbital, as between the atoms. Most metals' empty p shells aren't projected on, so their neighbours' counts and shares take in part of that weight."], "caution": "The crystal's structure or ground state is in some doubt; see the notes after the results.", "values": {"filled_shells": {"Mo 4d": {"electrons_per_atom": 5.6, "centre_eV": -2.34, "lower_mark_eV": -5.7, "upper_mark_eV": -0.7}, "Cu 3d": {"electrons_per_atom": 9.7, "centre_eV": -2.93, "lower_mark_eV": -4.1, "upper_mark_eV": -1.3}, "Ga 4s": {"electrons_per_atom": 1.0, "centre_eV": -7.2, "lower_mark_eV": -10.9, "upper_mark_eV": -2.7}, "Ga 4p": {"electrons_per_atom": 2.1, "centre_eV": -4.42, "lower_mark_eV": -9.3, "upper_mark_eV": -1.3}}, "states_at_the_fermi_level_per_eV_per_atom": 0.094, "mean_states_per_eV_per_atom_in_ranges_from_the_fermi_level": {"−1.5 to 0 eV": 0.57, "−0.3 to 0 eV": 0.11, "0 to 0.3 eV": 0.096, "0 to 1.5 eV": 0.4}, "shares_at_the_fermi_level_percent": {"Mo 4d": 73, "Ga 4p": 15, "Cu 3d": 7, "Ga 4s": 2, "the rest": 3}, "states_at_the_fermi_level_per_eV_per_atom_of_its_element": {"Mo 4d": 0.27, "Cu 3d": 0.049, "Ga 4s": 0.003, "Ga 4p": 0.023}}, "structure": {"cell": {"a": 5.269, "b": 8.333, "c": 5.271}, "sites": [["Mo", "2a", 0, 0, 0], ["Mo", "2c", 0.5, 0, 0.5], ["Cu", "2b", 0.5, 0, 0], ["Ga", "2d", 0, 0, 0.5], ["Ga", "8m", 0.25, 0.25, 0.2445]], "relaxed_in": "r²SCAN", "starting_structure": "a calculated one from the Open Quantum Materials Database"}, "ground_state": {"method": "r²SCAN", "program": "our DFT code", "energy_above_hull_meV_per_atom": 72, "magnetic_order": "none"}, "notes_on_the_results": {"notes": ["Within 1.5 eV of the Fermi level the density of states, per eV and atom and averaged over about 0.1 eV, is highest (1.15) at the lower end of that range. Within 1.5 eV of the Fermi level it is lowest (0.094) at the Fermi level.", "The remaining notes are on the crystal's structure and ground state.", "Another structure of this formula, one from OQMD in space group P-4m2, lies 68 meV per atom below the crystal."]}, "run_times": {"this_property": ["Our DFT code, r²SCAN single point with density of states (8 atoms, 448 k-points, 2,925-point k-mesh for the density of states): 17 s on 16 vCPUs (Intel Xeon)."]}}